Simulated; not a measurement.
{"material": "amorphous Sn₇₀Zn₃₀ oxide", "nominal_atomic_percent": {"O": 62.96, "Sn": 25.93, "Zn": 11.11}, "how_its_cells_were_made": "The learned potential PET-MAD-S 1.6 cooled 6 melts of about 100 atoms (starting temperature 3200 to 3700 K) at 70 to 81 K/ps, with its pressure corrected to DFT's, to 45% of their starting temperature, and then to 300 K in a few ps. VASP, in r²SCAN+rVV10 without spin, then relaxed each glass's atoms and volume at 0 K. Springs kept the hot anions from pairing. So fast a quench leaves more disorder than a real glass has, and the composition may really crystallise or unmix.", "cell": "Number 6 of 6. One cell's values scatter about the glass's.", "atoms_in_the_cell": {"O": 64, "Sn": 26, "Zn": 12}, "structure": {"method": "A learned potential's quench, last relaxed in r²SCAN+rVV10 by our DFT code.", "cubic_cell_side_angstrom": 10.792, "positions_angstrom": {"O": [[0.12, 4.95, 2.77], [5.31, 10.42, 0.59], [8.79, 3.1, 3.08], [3.04, 8.63, 3.8], [9.9, 2.62, 0.66], [0.81, 0.85, 1.47], [10.43, 10.45, 6.74], [5.12, 1.32, 8.11], [7.13, 7.87, 5.19], [2.0, 8.44, 6.54], [6.81, 2.34, 4.6], [1.35, 1.79, 6.9], [10.49, 7.37, 7.17], [9.61, 5.37, 5.25], [9.83, 1.71, 8.79], [0.86, 2.62, 4.07], [9.32, 10.57, 0.96], [10.43, 9.97, 9.35], [7.0, 1.43, 1.6], [9.83, 2.6, 6.03], [3.95, 1.34, 5.84], [5.1, 6.64, 4.12], [1.42, 7.38, 8.98], [6.22, 4.26, 1.7], [9.89, 8.54, 4.7], [5.51, 0.12, 3.58], [7.36, 3.4, 6.96], [7.24, 3.24, 10.09], [4.95, 4.05, 5.97], [3.65, 6.58, 1.63], [8.35, 8.87, 7.49], [9.15, 6.99, 9.59], [9.01, 5.01, 0.74], [1.23, 4.59, 6.67], [1.77, 1.6, 9.61], [6.69, 6.03, 9.94], [2.74, 4.71, 4.18], [4.6, 9.4, 5.9], [1.68, 10.63, 4.87], [4.16, 6.45, 6.83], [5.8, 8.75, 8.0], [9.23, 7.59, 2.12], [0.85, 4.31, 9.55], [3.27, 3.27, 8.26], [1.25, 6.75, 4.23], [7.52, 9.63, 2.67], [3.69, 5.18, 10.3], [0.65, 8.94, 2.69], [0.81, 6.32, 0.56], [7.06, 5.07, 4.49], [4.39, 2.8, 2.96], [2.39, 9.02, 0.36], [4.44, 2.15, 0.08], [4.05, 7.79, 9.51], [6.48, 6.95, 1.67], [3.13, 0.54, 2.7], [1.97, 3.52, 1.19], [7.36, 0.5, 6.51], [9.61, 0.47, 3.88], [9.56, 4.61, 8.07], [7.51, 0.36, 9.53], [7.42, 6.26, 7.23], [7.44, 8.56, 10.57], [2.84, 10.08, 8.35]], "Sn": [[7.27, 7.68, 8.75], [8.21, 6.84, 0.62], [10.76, 0.88, 10.49], [3.24, 6.6, 3.6], [3.78, 10.56, 4.49], [8.36, 3.67, 5.08], [8.91, 7.28, 5.95], [0.19, 4.38, 0.84], [1.16, 8.69, 4.7], [5.87, 5.92, 5.86], [10.71, 6.09, 8.73], [7.35, 10.37, 0.6], [5.87, 2.14, 6.4], [5.3, 5.67, 0.65], [0.77, 9.11, 7.97], [2.56, 7.08, 10.69], [9.52, 9.51, 2.75], [0.72, 4.72, 4.67], [3.89, 8.35, 7.49], [4.88, 1.21, 1.88], [2.89, 3.26, 10.23], [3.1, 1.28, 7.78], [0.2, 1.09, 5.35], [0.13, 3.14, 7.81], [8.76, 0.07, 7.97], [7.92, 3.28, 1.19]], "Zn": [[6.56, 7.89, 3.33], [3.23, 4.57, 6.76], [10.36, 1.92, 2.59], [6.53, 9.53, 6.3], [7.7, 4.36, 8.62], [7.4, 0.71, 3.7], [2.53, 2.88, 3.03], [4.01, 9.62, 10.27], [1.94, 10.12, 1.81], [5.7, 3.91, 3.65], [0.21, 6.89, 2.39], [6.06, 1.82, 9.68]]}}, "density": {"method": "The volume that VASP's r²SCAN+rVV10 gave after the learned potential's quench.", "known_error": "It was 4% from the measured density (root mean square) in 45 oxide glasses and dense films.", "g_per_cm3": 6.47}, "thermal_conductivity": {"method": "Calculated by the harmonic theory of Allen and Feldman, in r²SCAN+rVV10 without spin, by our plane-wave PAW DFT code. That relaxed the cell's atoms again at its volume, to 0.003 eV/Å, and found its force constants by perturbation theory, at 500 eV and Γ. They were interpolated to 4×4×4 wavevectors, with the long-ranged forces of the Born charges. A mode's diffusivity sums its couplings to the others by the heat flux, and we gave that sum's delta function a Gaussian's standard deviation of 1 meV, which is four spacings of the lower half of the modes. The modes have Bose–Einstein statistics, and the structure is frozen at every temperature. Anharmonicity, the long free paths of sound waves, any electrons' heat and a film's interfaces are left out.", "known_error": "It usually reads low, and it failed its check on films. For about 55 bulk oxide glasses at room temperature, it gave a median 0.8 of the measured value, and 0.65 to 1.1 for eight in ten. About a quarter of those were measured as diffusivities, which we multiplied by our own heat capacities. For 19 oxide and nitride films the median was 0.8 too, but that range was 0.5 to 1.6, and it predicted the changes between one laboratory's films no better than assuming none. In–Zn and In–Ga–Zn oxides read 0.45 to 0.75, and no oxide of Hf or Zr could be checked. Other temperatures are nearly unchecked, and the cold values can be much lower still, as Si₃N₄'s was at 100 K.", "at_300_k_w_per_m_k": 0.867, "along_x_y_and_z_at_300_k_w_per_m_k": [0.948, 0.817, 0.836], "by_temperature_w_per_m_k": {"100 K": 0.466, "150 K": 0.627, "200 K": 0.737, "250 K": 0.814, "300 K": 0.867, "400 K": 0.932, "500 K": 0.968, "600 K": 0.989}}, "dielectric_response": {"method": "Perturbation theory in r²SCAN+rVV10 by our DFT code, on a shifted 2×2×2 mesh, with the ions' part from the harmonic modes at Γ. One soft mode can dominate that part in a cell.", "known_error": "These weren't themselves checked against measurements. In 356 oxide cells both constants were a median 2% above those of a method in VASP, whose static constant erred by about 25% against measured oxides. That one was 1.6 to 1.8 times too high for five of nine films with much La or Zr, and only 0.4 to 0.6 of the four highest measured constants, those of Nb₂O₅, SrTa₂O₆, LaLuO₃ and a bismuth borate.", "electronic_dielectric_constant": 4.36, "static_dielectric_constant": 14.5, "mean_born_charges_e": {"O": -2.09, "Sn": 4.12, "Zn": 2.23}}, "run_times": ["r²SCAN+rVV10 relaxation, perturbation theory with a field and Allen–Feldman sums in our DFT code (102 atoms): 596 s on 16 vCPUs (AMD EPYC)."]}